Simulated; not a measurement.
{"formula": "Ca4Ta2O9", "space_group": "P2_1/c", "property": "effective masses", "method": {"name": "r²SCAN without spin–orbit coupling or phonons, as the bare bands' conductivity masses, averaged over each edge's carriers at 300 K", "program": "The DFT code and BoltzTraP2 26.3.1"}, "notes": ["A carrier's mass is the harmonic mean over directions.", "The distance to the next band is the least at one k-point, among the states within 0.1 eV of the edge.", "Spin–orbit coupling on its heavy atoms can change the masses markedly.", "The remaining notes are on the crystal's structure and ground state.", "In a wide-gap oxide of Ti, V, Nb, Ta, Mo or W, the gap in r²SCAN is typically 0 to 15% below the measured edge of absorption, by our tests."], "caution": "Some of these results are doubtful; see the notes after them.", "values": {"electron_mass_mₑ": 1.4, "electron_masses_by_direction_mₑ": {"at 15° from a": 1.0, "along b": 1.6, "at 15° from the normal to the ab plane": 1.9}, "electron_density_of_states_mass_mₑ": 1.3, "effective_density_of_conduction_states_at_300_K_per_cm3": 3.7e+19, "conduction_bottom_at": "Γ", "distance_to_the_next_conduction_band_eV": 0.03, "hole_mass_mₑ": 13, "hole_masses_by_direction_mₑ": {"along a": 8.7, "normal to the ab plane": 17, "along b": 18}, "hole_density_of_states_mass_mₑ": 16, "effective_density_of_valence_states_at_300_K_per_cm3": 1.6e+21, "valence_top_at": "Γ", "distance_to_the_next_valence_band_eV": 0.0}, "structure": {"cell": {"a": 9.807, "b": 5.519, "c": 17.045, "beta": 124.04}, "sites": [["Ca", "2a", 0, 0, 0], ["Ca", "2d", 0.5, 0, 0.5], ["Ca", "4e", 0.0463, 0.0195, 0.3951], ["Ca", "4e", 0.2854, 0.5032, 0.7709], ["Ca", "4e", 0.3773, 0.0183, 0.0715], ["Ta", "4e", 0.174, 0.5079, 0.3358], ["Ta", "4e", 0.3322, 0.5105, 0.1642], ["O", "4e", 0.0458, 0.6989, 0.7498], ["O", "4e", 0.1226, 0.6153, 0.4238], ["O", "4e", 0.1719, 0.1701, 0.5533], ["O", "4e", 0.198, 0.7037, 0.6293], ["O", "4e", 0.2236, 0.0923, 0.735], ["O", "4e", 0.2637, 0.2102, 0.4037], ["O", "4e", 0.378, 0.6783, 0.3987], ["O", "4e", 0.4434, 0.6182, 0.1069], ["O", "4e", 0.48, 0.2088, 0.2175]], "relaxed_in": "r²SCAN", "starting_structure": "a calculated one from the Materials Project"}, "ground_state": {"method": "r²SCAN", "program": "dft", "energy_above_hull_meV_per_atom": 0, "magnetic_order": "none"}, "notes_on_the_results": {"on_the_method": {"known_error": "We have no test on bands as narrow as its holes', whose masses depend strongly on the functional, and whose real carriers often hop as small polarons, while in our tests the electrons' masses of 12 semiconductors were 8% off HSE06's."}}, "run_times": {"this_property": ["r²SCAN single point with band energies, 5 runs (60 atoms, 16 k-points): from 62 s (bands at 25 k-points) to 9.8 min (bands at 320 k-points) on 16 vCPUs, summing to 29 min.", "BoltzTraP2, band interpolation and Boltzmann transport (60 atoms, 31 bands, 431 irreducible k-points): 7 s on 4 vCPUs (AMD EPYC).", "Together these used 7.7 vCPU-hours."]}}